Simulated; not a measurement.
{"formula": "K2ThBr8", "space_group": "C2/m", "property": "spin–orbit splittings at the band edges", "method": {"name": "r²SCAN with spin–orbit coupling", "program": "dft", "known_error": "In our tests on 11 semiconductors with no atom heavier than tellurium, r²SCAN's split-off energies were typically 5% under the measured ones (in Carrier and Wei, arXiv:cond-mat/0403409), while its gaps are usually too narrow, and its spin splittings have had only one test against measurement (Sakano et al., arXiv:1205.3005)."}, "notes": ["The bands, and so the gap, were made self-consistent with spin–orbit coupling, with no atom moved.", "The crystal has an inversion, which with time reversal keeps every level twofold, so no band's spins are split.", "Coordinates of k are in the reciprocal axes of the conventional cell.", "The remaining notes are on the crystal's structure and ground state.", "The gap of a halide in r²SCAN+rVV10 is typically 25 to 35% too narrow, by our tests."], "values": {"r²SCAN_gap_without_the_coupling_eV": 2.32, "r²SCAN_gap_with_the_coupling_eV": 2.3, "valence_top_at": "zone-boundary point k = (0, 1, 0)", "conduction_bottom_at": "near k = (0.42, 0.08, −0.5)", "valence_spin_splitting_meV": 0, "valence_spin_splitting_coefficient_α_eV_Å": 0, "conduction_spin_splitting_meV": 0, "conduction_spin_splitting_coefficient_α_eV_Å": 0}, "structure": {"cell": {"a": 11.251, "b": 11.083, "c": 8.135, "beta": 122.88}, "sites": [["K", "4i", 0.2062, 0, 0.6231], ["Th", "2a", 0, 0, 0], ["Br", "4i", 0.296, 0, 0.3012], ["Br", "4i", 0.4419, 0, 0.0881], ["Br", "8j", 0.0334, 0.1724, 0.7692]], "relaxed_in": "r²SCAN+rVV10", "starting_structure": "a calculated one from the Alexandria database"}, "ground_state": {"method": "r²SCAN+rVV10", "program": "dft", "energy_above_hull_meV_per_atom": 70, "magnetic_order": "none"}, "notes_on_the_results": {"notes": ["Without the coupling, neither edge is a threefold level that lies clear of the other bands, so no split-off energy is given."]}, "run_times": {"this_property": ["r²SCAN single point, 2 runs (11 atoms): 8 s (24 k-points) and 14 s (100 k-points) on 4 vCPUs (Intel Xeon).", "r²SCAN single point with band energies (11 atoms, 24 k-points, bands at 69 k-points): 8 s on 16 vCPUs (Intel Xeon).", "r²SCAN single point with band energies, 2 runs (11 atoms, 24 k-points): 8 s (bands at 10 k-points) and 15 s (bands at 32 k-points) on 4 vCPUs (Intel Xeon).", "r²SCAN+SOC single point with band energies (11 atoms, 24 k-points, with a search for the band edges over many further k-points): 18 s on 16 vCPUs (Intel Xeon).", "Together these used 9.9 vCPU-minutes."]}}